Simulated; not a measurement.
{"formula": "GaSb2Te2Cl4", "space_group": "P-1", "property": "relaxed structure and formation energy", "method": {"name": "r²SCAN+rVV10", "program": "dft", "known_error": "On crystals of molecules or chains in our tests, it missed measured formation enthalpies by 0.07 eV per atom and volumes by 3% on average. Its competing phases and elements may have used any of our builds. Put on one zero, their energies agreed within 0.13 meV per atom in nine of ten, but about one magnetic run in fifty ended in another state."}, "notes": ["The values with spin–orbit coupling rest on a further run, with no atom moved. All the others leave it out.", "The hull is built from a list of measured and predicted phases of these elements, in the same method. Most of those were relaxed by a learned potential and then loosely by DFT, which in a few left the potential's cell as it was.", "A label such as Ga1 counts that element's sites, in the structure's order.", "Our list of phases has no other structure of this formula, so none was compared.", "With spin–orbit coupling a gap in r²SCAN+rVV10 is usually too narrow, so it needn't be nearer the real one than the gap without."], "caution": "Some of these results are doubtful; see the notes after them.", "values": {"formation_energy_eV_per_atom": -0.843, "energy_above_hull_meV_per_atom": 0, "cohesive_energy_eV_per_atom": 2.94, "band_gap_eV": 0.81, "gap_is_direct": false, "least_direct_gap_eV": 0.99, "density_g_per_cm3": 4.31, "volume_Å3_per_atom": 30.41, "magnetic_order": "none", "formation_energy_with_spin_orbit_eV_per_atom": -0.838, "band_gap_with_spin_orbit_eV": 0.69, "least_direct_gap_with_spin_orbit_eV": 0.85, "dimensions_of_bonding": 1, "is_polar": false, "nearest_neighbours_Å": {"Ga–Cl": 2.17, "Sb–Te": 2.82}, "neighbours": {"Ga1, Ga2, Ga3 and Ga4": "4 Cl at 2.17 to 2.20 Å [GaCl₄ tetrahedron, angles 105 to 113°]", "Sb1, Sb4 and Sb5": "4 Te at 2.82 to 3.29 Å and 1 Cl at 3.17 to 3.31 Å [1 more Cl at 3.46 to 3.54 Å]", "Sb2": "3 Te (1 at 2.84, 1 at 2.86 and 1 at 3.58 Å) and 1 Sb at 2.95 Å [SbTe₃, with angles of 83, 85 and 90°; 2 more Te at 4.22 to 4.31 Å]", "Sb3": "2 Te at 2.85 and 2.86 Å and 1 Sb at 2.95 Å [2 more Te at 3.90 to 4.01 Å]", "Sb6": "2 Te at 2.84 and 2.86 Å, 1 Sb at 2.96 Å and 1 Cl at 3.27 Å [SbTe₂Cl, flat, with angles of 82, 91 and 173°; 1 more Cl at 3.51 Å]", "Sb7": "2 Te at 2.84 and 2.87 Å, 1 Sb at 2.96 Å and 2 Cl at 3.29 and 3.37 Å [SbTe₂Cl₂, all to one side, with angles of 78 to 166°; 1 more Cl at 3.65 Å]", "Sb8": "4 Te at 2.82 to 3.21 Å [SbTe₄, with angles of 89, 90, 91 and 179°]", "Te1": "4 Sb (2 at 2.83 to 2.86 and 2 at 3.29 to 3.58 Å, the nearest two 87° apart)", "Te2, Te4, Te6 and Te7": "3 Sb at 2.82 to 3.09 Å", "Te3, Te5 and Te8": "3 Sb (2 at 2.82 to 2.84 and 1 at 3.21 to 3.26 Å, the nearest two 88 to 91° apart)", "Cl1, Cl2, Cl6, Cl10 and Cl12": "1 Ga at 2.18 to 2.20 Å and 1 Sb at 3.17 to 3.31 Å (Ga–Cl–Sb 93 to 115°)", "Cl3, Cl4, Cl5, Cl7, Cl8, Cl9, Cl11, Cl13, Cl14, Cl15 and Cl16": "1 Ga at 2.17 to 2.20 Å"}, "shortest_distances_of_other_pairs_Å": {"Ga–Sb": 3.95}, "lowest_mixture_of_other_formulas": [{"formula": "Sb8Te9", "space_group": "R-3m", "share_of_atoms": 0.315, "formation_energy_eV_per_atom": -0.115}, {"formula": "GaSbCl6", "space_group": "P2_1/c", "share_of_atoms": 0.296, "formation_energy_eV_per_atom": -1.24, "structure_is_from": "the Materials Project"}, {"formula": "GaCl3", "space_group": "P2_1/c", "share_of_atoms": 0.296, "formation_energy_eV_per_atom": -1.366, "structure_is_by_analogy": true}, {"formula": "Sb2Te3", "space_group": "R-3m", "share_of_atoms": 0.093, "formation_energy_eV_per_atom": -0.128, "structure_is_from": "the Materials Project"}], "energy_above_that_mixture_meV_per_atom": -23}, "measured": ["Measured: volume 30.49 Å³/atom (123 K, diffraction)."], "structure": {"cell": {"a": 9.58, "b": 13.497, "c": 17.912, "alpha": 71.33, "beta": 86.86, "gamma": 87.26}, "sites": [["Ga", "2i", -0.0077, 0.2566, 0.1887], ["Ga", "2i", 0.0187, 0.7537, 0.1416], ["Ga", "2i", 0.4651, 0.4711, 0.6739], ["Ga", "2i", 0.4878, -0.0006, 0.6617], ["Sb", "2i", 0.0333, 0.2042, 0.6258], ["Sb", "2i", 0.1148, 0.7201, 0.587], ["Sb", "2i", 0.1839, 0.9429, 0.5412], ["Sb", "2i", 0.1974, 0.4874, 0.4682], ["Sb", "2i", 0.2958, 0.2709, -0.0138], ["Sb", "2i", 0.3327, 0.8063, 0.9255], ["Sb", "2i", 0.4297, 1.0213, 0.8937], ["Sb", "2i", 0.4135, 0.4806, 0.1082], ["Te", "2i", 0.0495, 0.4507, 0.6173], ["Te", "2i", 0.0703, 1.0014, 0.3886], ["Te", "2i", 0.1587, 0.248, 0.4722], ["Te", "2i", 0.2302, 0.7216, 0.4361], ["Te", "2i", 0.3113, 0.5218, 0.9556], ["Te", "2i", 0.3045, 0.0351, 0.0392], ["Te", "2i", 0.401, 0.2427, 0.1368], ["Te", "2i", 0.4293, 0.7269, 0.0813], ["Cl", "2i", 0.0339, 0.3692, 0.0715], ["Cl", "2i", 0.0465, 0.8536, 0.0183], ["Cl", "2i", 0.0397, 0.1012, 0.1805], ["Cl", "2i", 0.0564, 0.5923, 0.146], ["Cl", "2i", 0.1264, 0.2986, 0.2688], ["Cl", "2i", 0.1566, 0.8037, 0.2149], ["Cl", "2i", 0.1962, 0.2185, 0.8195], ["Cl", "2i", 0.2229, 0.7338, 0.767], ["Cl", "2i", 0.277, 0.0107, 0.7141], ["Cl", "2i", 0.3166, 0.5512, 0.2912], ["Cl", "2i", 0.3307, 0.4725, 0.7753], ["Cl", "2i", 0.3664, 0.9599, 0.2635], ["Cl", "2i", 0.4086, 0.3487, 0.6268], ["Cl", "2i", 0.4545, 0.6239, 0.5824], ["Cl", "2i", 0.4686, 0.158, 0.3421], ["Cl", "2i", 0.4979, 0.8888, 0.4567]], "relaxed_in": "r²SCAN+rVV10", "before_relaxation": {"source": "a calculated one from the Materials Project", "space_group": "P-1", "cell": {"a": 9.807, "b": 13.487, "c": 18.431, "alpha": 76.11, "beta": 87.9, "gamma": 89.18}, "sites": [["Ga", "2i", 0.0033, 0.2527, 0.187], ["Ga", "2i", 0.0168, 0.7556, 0.1424], ["Ga", "2i", 0.4671, 0.477, 0.6702], ["Ga", "2i", 0.4788, 0.0003, 0.6625], ["Sb", "2i", 0.0388, 0.2194, 0.6187], ["Sb", "2i", 0.1164, 0.7302, 0.5823], ["Sb", "2i", 0.1855, 0.9572, 0.5342], ["Sb", "2i", 0.1943, 0.4867, 0.4676], ["Sb", "2i", 0.2968, 0.2474, 0.0008], ["Sb", "2i", 0.3167, 0.7692, 0.9462], ["Sb", "2i", 0.3833, 0.9958, 0.909], ["Sb", "2i", 0.4274, 0.4891, 0.1049], ["Te", "2i", 0.0549, 0.4678, 0.6106], ["Te", "2i", 0.0594, 0.9948, 0.3919], ["Te", "2i", 0.1562, 0.2435, 0.4705], ["Te", "2i", 0.2232, 0.7206, 0.4381], ["Te", "2i", 0.3066, 0.5052, 0.9627], ["Te", "2i", 0.3339, 0.0158, 0.059], ["Te", "2i", 0.4338, 0.251, 0.1341], ["Te", "2i", 0.4511, 0.7355, 0.0857], ["Cl", "2i", 0.0402, 0.3662, 0.0801], ["Cl", "2i", 0.0416, 0.8679, 0.0333], ["Cl", "2i", 0.0553, 0.1031, 0.1671], ["Cl", "2i", 0.079, 0.6069, 0.1244], ["Cl", "2i", 0.1329, 0.2885, 0.2722], ["Cl", "2i", 0.1457, 0.7965, 0.2259], ["Cl", "2i", 0.1994, 0.2397, 0.8226], ["Cl", "2i", 0.2125, 0.7452, 0.7771], ["Cl", "2i", 0.2682, 0.0208, 0.7054], ["Cl", "2i", 0.3179, 0.5416, 0.2964], ["Cl", "2i", 0.3394, 0.4989, 0.7652], ["Cl", "2i", 0.3759, 0.9662, 0.2593], ["Cl", "2i", 0.4021, 0.3448, 0.6305], ["Cl", "2i", 0.4555, 0.6121, 0.5753], ["Cl", "2i", 0.4932, 0.1561, 0.3492], ["Cl", "2i", 0.4947, 0.8937, 0.4483]]}}, "notes_on_the_results": {"notes": ["DFT reaches this structure both by itself and after a learned potential has taken the relaxation's first steps. No distortion of lower symmetry was looked for, except any that an order of spins or orbitals brings, so the crystal may be unstable against one.", "The crystal's relaxation moved far from the starting structure.", "Through their 4 Cl, Ga1, Ga3 and Ga4 each share a corner with 1 Sb. Through its 4 Cl, Ga2 shares corners with 3 Sb. Through its 2 to 4 Te and 0 to 2 Cl, each Sb shares edges with 1 to 5 Sb, and corners with 0 to 2 Ga and 0 to 3 Sb (Sb–Te–Sb 95 to 171°).", "The strongest bonds, judged by their lengths, form chains and separate GaCl₄ groups, and the shortest contact between those is Sb–Cl at 3.27 Å.", "The formation energy is relative to α-Ga, rhombohedral Sb, trigonal Te and Cl₂ molecules.", "The GaCl₃ in the mixture lies 5 meV per atom below a measured form, which is in space group C2/m (COD 8103997).", "No moments survive from a start with parallel spins.", "The band gap is indirect, from the zone-boundary point k = (0, 0.5, 0) to the zone-boundary point k = (0.5, 0, 0.5). The least direct gap lies at a point near k = (0.48, 0.43, −0.27). Here k is in the reciprocal axes of the conventional cell.", "Its band edges weren't searched for again with spin–orbit coupling, so its gap with that may be too wide.", "At its size, the gap in r²SCAN+rVV10 is typically 20 to 40% too narrow, by our tests, and can be under half the real one."]}, "run_times": {"relaxation_and_ground_state": ["The learned potential PET-MAD, first guess at the structure, which DFT may not use (72 atoms): 26 s on 4 vCPUs (AMD EPYC).", "r²SCAN+rVV10 single point, 3 runs (72 atoms): from 24 s (8 k-points) to 43 s (6 k-points, spin-polarised) on 16 vCPUs, summing to 1.8 min.", "r²SCAN+rVV10 relaxation, 4 runs (72 atoms): from 51 s (6 k-points, 10 steps) to 8.0 min (12 k-points, 10 steps) on 16 vCPUs, summing to 11 min.", "r²SCAN+rVV10 single point with band energies, 3 runs (72 atoms, 18 k-points): from 92 s (bands at 15 k-points) to 4.9 min (bands at 75 k-points) on 16 vCPUs, summing to 8.0 min.", "r²SCAN+rVV10+SOC single point with band energies (72 atoms, 8 k-points, bands at 14 k-points): 2.6 min on 16 vCPUs (AMD EPYC).", "Together these used 6.2 vCPU-hours."]}}